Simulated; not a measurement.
{"series": "C vacancy at the dislocations of diamond", "what_changes": "the dislocation", "about": "These values are gathered from the members' own records, and the series may have further members that aren't given here. A pair of members is compared in the methods that have both. The methods disagree on it if two put it in opposite orders, each by more than any stated margin, and it's otherwise too close to tell if one is within that margin. Signs are counted likewise. A percentage is null where the mean size is within the margin. Agreement between methods doesn't show that they're right.", "quantities": [{"quantity": "the binding energy at the best place found, with the Fermi level at mid-gap unless a note says otherwise, in eV (positive for attraction)", "methods_and_checks": ["Plane-wave PAW DFT, on periodic arrays of dislocations 1 to 4 nm apart. r²SCAN relaxed the structures, and the other methods are single points. This kind of calculation missed its small check against measurements. In Si, r²SCAN binds neutral O 44% and neutral B 90% more strongly than measured, and neutral Au 53% more weakly, though measurements average over sites. A weaker check of sites, mostly against images of nitride alloys, passed with 9 of 10: in eight cases in GaN, AlN and diamond (four from one experiment) r²SCAN puts the solute on the observed side of the core, as its size alone would, and in GaN it picks the dislocation that gathers more Al, but not the one that gathers more Mg. Binding energies in other hosts, and the charge levels, are unchecked."], "members": [{"member": "30° Shockley partial", "note": "Its charge is −1 at the core and −1 in the perfect crystal.", "r²SCAN": 2.23, "HSE06": 2.18, "dielectric-dependent r²SCAN hybrid": 2.22}, {"member": "90° Shockley partial (double period)", "note": "Its charge is 0 at the core and −1 in the perfect crystal.", "r²SCAN": 2.75, "HSE06": 2.86, "dielectric-dependent r²SCAN hybrid": 2.6}, {"member": "Frank partial of interstitial type", "note": "Its charge is 0 at the core and −1 in the perfect crystal.", "r²SCAN": 6.22, "HSE06": 6.67, "dielectric-dependent r²SCAN hybrid": 6.32}, {"member": "perfect 60° dislocation (glide set)", "note": "Its charge is 0 at the core and −1 in the perfect crystal.", "r²SCAN": 4.29, "HSE06": 4.68, "dielectric-dependent r²SCAN hybrid": 4.28}, {"member": "Lomer edge dislocation", "note": "Its charge is −1 at the core and −1 in the perfect crystal. Its record lists doubts.", "r²SCAN": 2.34, "HSE06": 2.48, "dielectric-dependent r²SCAN hybrid": 2.47}], "agreement": {"margin": 0.03, "all methods": {"on_each_member's_sign": {"agree": 5, "disagree": 0}, "on_each_pair's_order": {"agree": 10, "disagree": 0}}, "HSE06 against r²SCAN": {"on_each_member's_sign": {"agree": 5, "disagree": 0}, "on_each_pair's_order": {"agree": 10, "disagree": 0}, "mean_difference": 0.208, "mean_absolute_difference_as_percent_of_the_mean_size": 6.4, "mean_absolute_difference_in_changes_between_members_as_percent_of_their_mean_size": 12.9}, "dielectric-dependent r²SCAN hybrid against r²SCAN": {"on_each_member's_sign": {"agree": 5, "disagree": 0}, "on_each_pair's_order": {"agree": 10, "disagree": 0}, "mean_difference": 0.012, "mean_absolute_difference_as_percent_of_the_mean_size": 2.2, "mean_absolute_difference_in_changes_between_members_as_percent_of_their_mean_size": 6.7}}}]}